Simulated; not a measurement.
{"material": "amorphous Sb₁₈Ge₁₇Te₆₅", "family": "infrared chalcogenide glasses", "design": {"base": "Te", "second": "Ge", "second_percent": 17, "third": "Sb", "third_percent": 18, "fourth": null, "fourth_percent": 0}, "nominal_atomic_percent": {"Ge": 17.0, "Sb": 18.0, "Te": 65.0}, "method": "One cell of this glass, which learned potentials quenched from the melt and DFT then relaxed. One cell's values scatter about the glass's. The melts were cooled under a load, which was chosen to bring six trial glasses near their measured densities. So fast a quench leaves more disorder than a real glass has, and the composition may really crystallise or unmix. VASP then calculated the cells in r²SCAN+rVV10 at one k-point, without spin. A cell counts as relaxed if no force is over 0.15 eV/Å. A learned potential proposes how the ions follow a strain or a field, and directions in which it slides are pinned. That can leave one cell's modulus a fifth too high. The moduli are Voigt's averages, an upper bound. Neighbours are counted within 0.4 Å of the sum of their covalent radii but not across four-membered rings, and their means are over the atoms. The mean bond length averages each kind of bond's median. The formation energy is from the elements' crystals and molecules, whose runs had their own cutoff and k-meshes, with no correction. The electrons' responses are plain r²SCAN's. The spectrum is of independent electrons on a finer mesh, with the empty bands raised by HSE06's shift. Tauc's line is fitted where α is 100,000 to 400,000 per cm. The index is at 1550 nm, from that spectrum alone. The index leaves out the defects' absorption, below the Tauc gap or under 0.25 eV in r²SCAN. A nearly gapless cell's index can be a fifth from the others'.", "check_against_measurements": {"summary": "Against measurements on chalcogenide films and glasses, this method's mean error, and its root-mean-square error in a change, were: density 3% low and 4% (32 cases, and 1 with no value); Young's modulus 14% low and 20% (32 cases); index 7% high and 11% (18 cases); dielectric constant κ 4% high and 24% (8 cases, and 2 with no value); Tauc gap 22% low and 29% (27 cases). Over amorphous materials of all sorts, they were 1% high and 2% for 50 bond lengths, and 1% high and 13% for 53 coordination numbers. Between like materials the Tauc gap did no better than predicting no change. There were too few cases to judge dielectric constant κ. No formation energy or thermal conductivity was compared.", "properties": {"density": {"bar": "met", "least_change_taken_as_resolved": "10%"}, "Young's modulus": {"bar": "missed, with an error in a change of 20%, against a bar of 13% and 44% for predicting no change", "least_change_taken_as_resolved": "22%"}, "refractive index": {"bar": "missed, with an error in a change of 11%, against a bar of 3.5% and 22% for predicting no change", "least_change_taken_as_resolved": "13%"}, "mean bond length": {"bar": "missed, with an error in a change of 2.7% among films, against a bar of 2% and 22% for predicting no change", "least_change_taken_as_resolved": "4%"}, "mean coordination number": {"bar": "missed, with an error in a change of 13% (15% among films), against a bar of 10% and 69% for predicting no change", "least_change_taken_as_resolved": "17%"}}, "failed": {"Tauc gap, between like materials": "an error in a change of 29%, against a bar of 9% and 24% for predicting no change"}}, "atoms_in_the_cell": {"Ge": 17, "Sb": 18, "Te": 65}, "density_g_per_cm3": 5.762, "youngs_modulus_gpa": 23.514, "mean_coordination": 2.7, "mean_bond_length_angstrom": 2.822, "formation_energy_ev_per_atom": 0.035, "refractive_index": 4.84, "tauc_gap_ev": 0.384, "bulk_modulus_gpa": 20.497, "shear_modulus_gpa": 8.983, "hse06_gap_between_levels_at_gamma_ev": 0.294, "failures": ["It gave no response to a field. Its gap in r²SCAN is under 0.25 eV, which is too narrow for a finite field."], "structure_from_the_learned_potential": {"cubic_cell_side_angstrom": 14.916, "positions_angstrom": {"Ge": [[5.156, 3.322, 6.9], [5.423, 14.814, 9.121], [4.077, 13.344, 12.021], [11.643, 8.937, 9.896], [8.208, 0.537, 11.552], [3.872, 10.192, 9.694], [10.824, 5.815, 14.237], [12.395, 12.136, 5.544], [11.961, 1.381, 9.218], [12.345, 6.18, 3.51], [1.009, 5.578, 8.535], [6.832, 9.891, 5.06], [10.479, 9.338, 6.268], [12.202, 1.227, 12.25], [3.963, 3.054, 1.022], [1.348, 9.519, 0.797], [1.47, 13.184, 2.338]], "Sb": [[8.883, 14.237, 3.727], [9.626, 4.934, 10.589], [6.755, 6.213, 3.878], [8.123, 10.924, 1.401], [13.191, 9.141, 13.494], [4.209, 7.177, 6.952], [6.996, 7.975, 11.132], [4.419, 13.974, 14.635], [14.225, 3.391, 6.38], [14.871, 6.084, 0.727], [7.219, 4.68, 14.09], [11.598, 5.68, 7.162], [4.293, 2.894, 11.352], [0.023, 12.986, 13.252], [11.687, 12.667, 10.488], [9.934, 1.575, 0.709], [14.43, 13.918, 5.633], [2.038, 1.94, 3.708]], "Te": [[9.591, 2.72, 12.405], [10.479, 12.637, 1.961], [7.512, 12.691, 14.18], [3.637, 14.586, 3.421], [2.843, 12.725, 7.735], [9.761, 7.568, 8.307], [5.282, 1.774, 13.841], [3.109, 0.406, 10.357], [0.918, 5.884, 5.986], [1.49, 1.6, 6.466], [3.417, 11.064, 1.361], [12.896, 1.942, 14.762], [4.746, 8.191, 3.958], [0.254, 7.698, 9.826], [9.746, 14.643, 9.47], [1.562, 3.646, 14.787], [1.206, 8.095, 13.547], [12.74, 10.625, 7.633], [1.221, 7.752, 2.676], [13.118, 4.376, 13.446], [6.497, 12.03, 3.403], [2.134, 11.66, 11.805], [13.088, 8.093, 5.203], [0.025, 0.67, 11.73], [14.434, 3.571, 9.232], [11.81, 10.41, 3.625], [13.967, 4.242, 2.903], [14.053, 14.263, 9.494], [5.433, 9.185, 0.599], [1.88, 9.113, 8.062], [3.547, 5.182, 9.092], [7.263, 0.456, 1.49], [10.187, 13.351, 6.319], [12.188, 7.019, 11.773], [8.742, 8.313, 4.01], [6.776, 5.228, 10.488], [6.193, 12.717, 10.521], [5.916, 9.061, 8.217], [0.717, 11.242, 4.41], [6.263, 2.455, 3.311], [6.76, 5.572, 6.709], [3.218, 11.173, 5.5], [12.25, 0.995, 6.454], [4.26, 8.203, 11.773], [9.999, 3.487, 8.19], [8.486, 11.25, 7.052], [9.238, 4.285, 1.24], [6.954, 1.927, 9.534], [10.81, 1.433, 3.387], [5.808, 10.538, 13.078], [3.935, 4.083, 4.582], [14.307, 11.251, 0.776], [14.315, 14.822, 2.991], [1.674, 14.823, 14.832], [11.467, 13.716, 13.118], [10.377, 4.969, 4.749], [2.181, 4.572, 12.229], [13.867, 10.674, 11.251], [9.61, 10.445, 11.044], [8.065, 7.365, 13.908], [10.395, 10.183, 13.671], [11.849, 7.489, 1.263], [7.203, 1.58, 5.787], [4.918, 14.478, 6.609], [5.028, 5.456, 0.755]]}}, "structure_relaxed_by_dft": {"cubic_cell_side_angstrom": 15.004, "positions_angstrom": {"Ge": [[5.221, 3.236, 6.863], [5.356, 14.891, 9.161], [4.058, 13.396, 12.129], [11.727, 9.046, 9.916], [8.098, 0.52, 11.615], [3.894, 10.248, 9.66], [10.842, 5.856, 14.21], [12.491, 12.167, 5.581], [11.872, 1.413, 9.211], [12.35, 6.248, 3.492], [1.003, 5.576, 8.629], [6.741, 10.003, 5.164], [10.427, 9.545, 6.398], [12.295, 1.294, 12.451], [3.919, 2.912, 1.086], [1.461, 9.601, 0.774], [1.441, 13.241, 2.286]], "Sb": [[8.958, 14.379, 3.765], [9.646, 4.969, 10.809], [6.971, 6.236, 4.063], [8.288, 11.038, 1.396], [13.253, 9.187, 13.525], [4.175, 7.131, 7.0], [6.987, 7.983, 11.195], [4.531, 13.959, 14.771], [14.29, 3.405, 6.385], [14.982, 6.123, 0.753], [7.227, 4.708, 14.287], [11.733, 5.83, 7.184], [4.332, 2.898, 11.444], [0.097, 13.012, 13.368], [11.731, 12.801, 10.449], [10.134, 1.6, 0.705], [14.66, 13.844, 5.652], [2.068, 1.956, 3.704]], "Te": [[9.554, 2.653, 12.478], [10.617, 12.783, 2.012], [7.568, 12.776, 14.269], [3.603, 14.618, 3.499], [2.866, 12.792, 7.667], [9.833, 7.645, 8.32], [5.296, 1.715, 13.935], [3.055, 0.405, 10.534], [0.934, 5.847, 6.073], [1.443, 1.563, 6.442], [3.573, 11.113, 1.353], [13.107, 2.063, 14.915], [4.821, 8.059, 4.042], [0.247, 7.74, 9.866], [9.649, 14.731, 9.519], [1.581, 3.656, 14.789], [1.192, 8.156, 13.625], [12.914, 10.615, 7.672], [1.21, 7.837, 2.67], [13.112, 4.46, 13.431], [6.6, 12.104, 3.355], [2.142, 11.657, 11.89], [13.009, 8.149, 5.252], [14.917, 0.751, 11.837], [14.494, 3.56, 9.259], [11.778, 10.484, 3.65], [14.05, 4.345, 2.958], [14.142, 14.422, 9.575], [5.61, 9.176, 0.431], [1.882, 9.124, 8.09], [3.531, 5.153, 9.198], [7.45, 0.581, 1.488], [10.327, 13.472, 6.426], [12.313, 7.095, 11.78], [8.787, 8.451, 4.242], [6.8, 5.18, 10.652], [6.08, 12.722, 10.544], [5.968, 9.058, 8.202], [0.721, 11.279, 4.438], [6.389, 2.668, 3.151], [6.766, 5.561, 6.857], [3.264, 11.136, 5.513], [12.24, 1.042, 6.547], [4.263, 8.338, 11.768], [10.095, 3.59, 8.38], [8.5, 11.38, 7.302], [9.405, 4.311, 1.24], [6.957, 1.904, 9.535], [10.917, 1.478, 3.402], [5.971, 10.623, 13.081], [4.005, 4.052, 4.541], [14.484, 11.334, 0.782], [14.363, 14.844, 3.04], [1.763, 14.839, 14.937], [11.456, 13.812, 13.074], [10.462, 4.942, 4.833], [2.358, 4.726, 12.31], [13.866, 10.799, 11.262], [9.679, 10.547, 11.009], [7.962, 7.436, 14.03], [10.464, 10.313, 13.632], [11.907, 7.503, 1.177], [7.219, 1.653, 5.642], [4.867, 14.617, 6.603], [5.085, 5.334, 0.974]]}}, "run_times": ["melt and quench on a learned NEP in LAMMPS, and an anneal on PET-MAD-S 1.6, 6 runs (100 atoms): 651 to 1,171 s each on 4 vCPUs (AMD EPYC, Intel Xeon).", "r²SCAN+rVV10 relaxation in VASP, 6 runs (100 atoms): 673 to 1,777 s each on 16 vCPUs (AMD EPYC, Intel Xeon).", "r²SCAN response to a field in VASP, with no result, 3 runs: 61 to 184 s each on 16 vCPUs (AMD EPYC, Intel Xeon).", "r²SCAN+rVV10 elastic constants in VASP, 6 runs (100 atoms): 927 to 1,381 s each on 16 vCPUs (AMD EPYC, Intel Xeon).", "HSE06 levels in VASP, 4 runs (100 atoms): 194 to 304 s each on 16 vCPUs (AMD EPYC, Intel Xeon).", "r²SCAN optical spectrum in VASP, 4 runs (100 atoms): 474 to 1,110 s each on 16 vCPUs (AMD EPYC, Intel Xeon).", "r²SCAN response to a field in VASP (100 atoms): 4,838 s on 16 vCPUs (AMD EPYC).", "r²SCAN+rVV10 force constants in VASP (100 atoms): 1,827 s on 16 vCPUs (Intel Xeon)."]}